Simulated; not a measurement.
{"formula": "YRh3Ga2", "space_group": "P6/mmm", "property": "optical response and colour of a metal", "method": {"name": "r²SCAN", "program": "dft", "known_error": "In our tests on 21 metals, its reflectance near 633 nm missed the measured one by 4 percentage points in the median, but by 19 to 28 in copper, TiN and AuAl₂, and in an earlier test by 38 in VN."}, "notes": ["The spectrum is that of independent particles, without local fields or spin–orbit coupling. The free electrons' damping isn't calculated, but taken as 0.1 eV. The transitions between bands are smeared by 0.1 eV, and their lifetimes, which would smooth peaks and dips, are left out.", "A reflectance is a flat surface's at normal incidence, and the colour is that of its mirror reflection in daylight. They and ε are means over polarisations. The film is free-standing and has that mean ε, and the sunlight is AM1.5G. The sphere is far smaller than the wavelength, and a value for a range is a mean over photon energy. The dip is the lowest clear local minimum from 390 to 750 nm, and its place is only rough.", "The lowest plasmon is taken as the first energy at which ε₁ rises through zero with an ε₂ under 2, or under 5 if that zero is sharp. The strongest peak of energy loss can lie far higher. Over 8 eV ε₁ often grazes zero, so the plasmon can be many eV wide, and another zero could have counted. Its energy hasn't been tested against measurement."], "values": {"unscreened_plasma_energy_of_free_electrons_eV": 4.98, "least_unscreened_plasma_energy_over_polarisations_eV": 2.87, "polarisation_of_plasmon_and_onset": "along c", "lowest_plasmon_eV": 13.47, "interband_onset_eV": null, "reflectance_percent": {"450 nm": 46, "550 nm": 67, "633 nm": 64, "650 nm": 63}, "permittivity_at_633_nm": {"ε1": -4.5, "ε2": 19}, "dip_in_reflectance": {"wavelength_nm": 430, "reflectance_percent": 43}, "interband_ε2": {"0.5 eV": 67, "0.75 eV": 41, "1 eV": 50, "1.25 eV": 33, "1.5 eV": 21, "2 eV": 20, "3 eV": 10, "5 eV": 6.6}, "plasmonic_quality_−ε1/ε2_at_633_nm": 0.23, "colour_CIELAB": {"L*": 85, "a*": -6, "b*": 16, "C*": 17}, "sunlight_absorbed_by_an_opaque_piece_percent": 36, "daylight_through_a_10_nm_film_percent": 26, "width_of_hyperbolic_range_eV": 0.0, "absorption_of_a_small_sphere_in_water_um2_per_um3": {"400 to 700 nm": 21, "700 to 1350 nm": 4.1}, "mean_interband_ε2_from_800_to_2500_nm": 40}, "structure": {"cell": {"a": 5.561, "c": 3.772}, "sites": [["Y", "1a", 0, 0, 0], ["Rh", "3g", 0.5, 0, 0.5], ["Ga", "2c", "1/3", "2/3", 0]], "relaxed_in": "r²SCAN", "starting_structure": "a calculated one from the Alexandria database"}, "ground_state": {"method": "r²SCAN", "program": "dft", "energy_above_hull_meV_per_atom": 16, "magnetic_order": "none"}, "notes_on_the_results": {"notes": ["The free electrons' plasma energy is 4.98 eV (2.9 across c and 7.6 along c). The plasmon is given for light polarised along c, where the crystal conducts best. That polarisation's ε₁ first rises through zero at 7.01 eV, but with an ε₂ of 3.0 that is too damped to count as a plasmon. With such a loss a zero counts only if its width is under a fifth of its energy, and this one's width is 3.90 eV. The lowest zero that is sharp, or has little loss, is the plasmon at 13.47 eV.", "Up to 8 eV, the mean ε₂ of the transitions between bands has local peaks of 68 at 0.5 eV, 11 at 3.1 eV and 8.5 at 4.4 eV. For light polarised along c, the ε₂ of the transitions between bands is already over 1 at 0.3 eV, the lowest energy that is looked at, so no onset is given. A clear window, in which it stays under 1 just above the plasmon, is looked for only where the plasmon lies under 5 eV.", "At 633 nm, by axis, ε is 2.5 + 24i across c and −18 + 9.8i along c. Depending on the polarisation, it reflects 55% across c and 82% along c, a contrast of 27 points.", "Between 0.5 and 5 eV, a small sphere of it in water absorbs with its most prominent peak at 3.74 eV, where its cross-section for each volume is 55 μm² per μm³ and ε is −0.38 + 5.3i for the polarisation that absorbs most. The sphere's plasmon needs ε₁ near −3.5 and a small ε₂.", "From 3.80 eV to 7.01 eV, ε₁ is negative for one polarisation and positive for another, and that is the widest of several such stretches. But to count as hyperbolic it has to be larger in size than ε₂ in both, and no such range is 0.05 eV wide. Within that stretch it comes nearest at 6.08 eV, where ε is 1.8 + 5.4i across c and −3.2 + 4.5i along c."]}, "run_times": {"this_property": ["r²SCAN single point with independent-particle optics (6 atoms, 768 k-points, 51 empty bands): 19 min on 4 vCPUs (AMD EPYC)."]}}